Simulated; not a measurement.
{"formula": "Hf2Ta2Ir", "space_group": "I4/mmm", "property": "electric field gradients and quadrupole couplings", "method": {"name": "r²SCAN", "program": "dft", "known_error": "These runs use's own PAW data, which differ from the ground state's."}, "notes": ["The gradients are for atoms at rest. Vzz is the tensor's principal value of largest size. A coupling is the size of eQVzz/h, for the isotope's tabulated quadrupole moment Q (Stone, IAEA, INDC(NDS)-0833, 2021).", "Spin–orbit coupling is left out, which can move the gradients at and beside Hf, Ta and Ir. In our tests it moved some heavy elements' by next to nothing, and Bi's in Bi₂Se₃ by over half."], "caution": "Some of these results are doubtful; see the notes after them.", "structure": {"cell": {"a": 3.319, "c": 16.663}, "sites": [["Hf", "4e", 0, 0, 0.4037], ["Ta", "4e", 0, 0, 0.2044], ["Ir", "2a", 0, 0, 0]], "relaxed_in": "r²SCAN", "starting_structure": "a calculated one from the Alexandria database"}, "values": {"sites": {"Hf": {"Vzz_1e21_V_per_m2": -2.13, "asymmetry": 0.0, "isotope": "177Hf", "quadrupole_coupling_size_MHz": 174, "highest_NQR_line_MHz": 37.2}, "Ta": {"Vzz_1e21_V_per_m2": 19.5, "asymmetry": 0.0, "isotope": "181Ta", "quadrupole_coupling_size_MHz": 1492, "highest_NQR_line_MHz": 320}, "Ir": {"Vzz_1e21_V_per_m2": -22.5, "asymmetry": 0.0, "Vzz_axis": "along c", "isotope": "191Ir", "quadrupole_coupling_size_MHz": 443, "highest_NQR_line_MHz": 222}}}, "ground_state": {"method": "r²SCAN", "program": "dft", "energy_above_hull_meV_per_atom": 81, "magnetic_order": "none"}, "notes_on_the_results": {"notes": ["By Löwdin's projections in the DFT code, Ir's d orbitals hold 8.01 electrons, and dxy + dx²−y² − (dxz + dyz)/2 − dz² is +0.08, with z along the axis of Vzz. These counts move charge from anions to cations, so they compare only between sites with like neighbours, and to about 0.03 electron. A positive imbalance makes Vzz more positive, but uneven p orbitals, which aren't counted, often outweigh it.", "The gradient at Ir is less sure than the known error says.", "At Hf and Ta, a coarser mesh of k-points may change the gradient by up to a quarter, or by 0.04 × 10²¹ V/m² where it is small."]}, "run_times": {"this_property": ["r²SCAN single point with electric field gradients (5 atoms, 5,400 k-points): 3.0 min on 4 vCPUs (Intel Xeon).", "r²SCAN single point with electric field gradients on a coarser k-mesh as a check (5 atoms, 2,048 k-points): 67 s on 4 vCPUs (Intel Xeon).", "r²SCAN single point (5 atoms, 1,125 k-points): 14 s on 4 vCPUs (AMD EPYC).", "Together these used 17 vCPU-minutes."]}}